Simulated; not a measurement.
{"formula": "K4AgBr5", "space_group": "I4", "property": "refractive index and optical absorption", "method": {"name": "r²SCAN+rVV10 by independent particles, moved to HSE06's gap, without excitons, local fields, phonons or spin–orbit coupling", "program": "dft", "known_error": "In our tests on 54 crystals with direct gaps over 1.2 eV, it missed the refractive index measured below the gap by 3% on average, while Abbe numbers were about a quarter too high, and absorption near the edge was often only half the measured."}, "notes": ["The onsets rest on HSE06's gap, which is too narrow in such halides, and leave out excitons, which lower a real edge and so take back part of that error. In our tests on five, that gap lay from 1.5 eV under the measured edge of absorption to 0.3 above it.", "The remaining notes are on the crystal's structure and ground state.", "r²SCAN+rVV10 puts Cu's and Ag's filled d levels too high, so such a compound's gap is typically 1 to 2 eV too narrow, and can close."], "structure": {"cell": {"a": 10.019, "c": 6.46}, "sites": [["K", "8c", 0.0933, 0.2992, 0], ["Ag", "2a", 0, 0, 0.454], ["Br", "2a", 0, 0, 0.0157], ["Br", "8c", 0.0916, 0.2767, 0.5008]], "relaxed_in": "r²SCAN+rVV10", "starting_structure": "a calculated one from the Alexandria database"}, "values": {"refractive_index_at_long_wavelengths": 1.7, "electronic_permittivity": 2.88, "refractive_index_at_589_nm": 1.73, "refractive_index_at_589_nm_by_polarisation": {"across c": 1.73, "along c": 1.72}, "birefringence_at_long_wavelengths": 0.006, "birefringence_at_589_nm": 0.005, "abbe_number": 33, "onset_of_direct_absorption_at_1_per_μm_eV": 4.85, "onset_above_band_gap_eV": 0.66, "onset_of_direct_absorption_at_10_per_μm_eV": 5.41, "direct_absorption_at_589_nm_per_μm": 0, "efficiency_of_an_ideal_solar_cell_0.5_μm_thick_by_direct_absorption_percent": 0.0}, "ground_state": {"method": "r²SCAN+rVV10", "program": "dft", "energy_above_hull_meV_per_atom": 30, "magnetic_order": "none"}, "notes_on_the_results": {"notes": ["Every transition is moved up by 0.87 eV, which makes the least direct gap 4.32 eV, as in HSE06. The band gap in HSE06 is 4.19 eV, and without phonons nothing is absorbed between the two.", "The transition across r²SCAN+rVV10's least direct gap, at Γ, is forbidden or nearly so: its Kane energy 2|p|²/m is under 0.01 eV. The first transition at that point whose mean Kane energy is 1 eV or more lies 0.50 eV higher.", "Direct absorption that is under 1 per μm, but can still matter in a thick piece, begins at the least direct gap of 4.32 eV.", "Some polarisation reaches 1 per μm at 4.82 eV, and at 5.04 eV all of them do, a spread of 0.22 eV. By axis, it is first reached at 5.04 eV across c and 4.82 eV along c.", "Up to 11 eV, the mean ε₂, smoothed by 0.1 eV, has peaks of 1.5 at 5.6 eV, 2.5 at 7.0 eV and 3.7 at 9.5 eV."]}, "run_times": {"this_property": ["HSE06 single point with band energies (10 atoms, 3×3×3 k-mesh, bands at 4 k-points): 15 s on 16 vCPUs (AMD EPYC).", "r²SCAN+rVV10 single point with independent-particle optics (10 atoms, 48 k-points, 12-point k-mesh for the optics, 102 bands, k·p interpolation between the k-points): 45 s on 4 vCPUs (Intel Xeon).", "r²SCAN+rVV10 single point with independent-particle optics (10 atoms, 48 k-points, 1 k-point for the optics, 24 empty bands): 38 s on 4 vCPUs (Intel Xeon).", "Together these used 9.5 vCPU-minutes."]}}